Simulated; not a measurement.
{"formula": "RbSrSb", "space_group": "Pnma", "property": "Bader charges", "method": {"name": "r²SCAN+rVV10, with Bader's analysis of the density", "program": "our DFT code", "known_error": "In our tests on over 100 crystals, our DFT code's and VASP's mean charges of an element differed by 0.01 e in the median, and by about 0.3 e at most, in perchlorates, where our DFT code's match a calculation with all the electrons."}, "notes": ["A Bader charge is not an oxidation state: in a salt it's usually smaller, and in an alloy it also counts how the atoms share the space.", "Our own script averages the atoms' charges, and gives any maximum of the density on a bond between two like atoms of a non-metal or metalloid to those atoms.", "The values leave out spin–orbit coupling.", "The remaining notes are on the crystal's structure and ground state.", "The gap in r²SCAN+rVV10 is typically 20 to 30% too narrow, by our tests."], "caution": "The crystal's structure or ground state is in some doubt; see the notes after the results.", "values": {"mean_charges_e": {"Rb": 0.7, "Sr": 1.36, "Sb": -2.06}, "mean_basin_volumes_Å3": {"Rb": 32.3, "Sr": 24.2, "Sb": 67.4}}, "structure": {"cell": {"a": 9.311, "b": 5.525, "c": 9.633}, "sites": [["Rb", "4c", 0.0108, 0.25, 0.173], ["Sr", "4c", 0.1494, 0.25, 0.5815], ["Sb", "4c", 0.292, 0.25, 0.8975]], "relaxed_in": "r²SCAN+rVV10", "starting_structure": "a calculated one from the Open Quantum Materials Database"}, "ground_state": {"method": "r²SCAN+rVV10", "program": "our DFT code", "energy_above_hull_meV_per_atom": 0, "magnetic_order": "none"}, "notes_on_the_results": {"notes": ["The remaining notes are on the crystal's structure and ground state.", "Learned potentials relaxed some other structures of this formula and put them higher, and DFT didn't calculate them, so one may still be lower."]}, "run_times": {"this_property": ["Our DFT code, r²SCAN+rVV10 single point with Bader charges (12 atoms, 90 k-points): 43 s on 4 vCPUs (Intel Xeon)."]}}